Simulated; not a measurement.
{"formula": "Na6GeI8", "space_group": "Fm-3m", "property": "relaxed structure and formation energy", "method": {"name": "r²SCAN+rVV10", "program": "our DFT code"}, "notes": ["A learned potential took the relaxation's first steps, and DFT finished it. No distortion of lower symmetry was looked for, except any that an order of spins or orbitals brings, so the crystal may be unstable against one.", "The values with spin–orbit coupling rest on a further run, with no atom moved. All the others leave it out. In our tests on six compounds, our DFT code and VASP differed by 0.01 eV per atom on average in the coupling's effect on the formation energy.", "The hull is built from a list of measured and predicted phases of these elements, in the same method. Most of those were relaxed by a learned potential and then loosely by DFT, which in a few left the potential's cell as it was.", "A label such as I1 counts that element's sites, in the structure's order.", "The formation energy is relative to bcc Na, diamond Ge and solid I₂.", "Our list of phases has no other structure of this formula, so none was compared.", "The gap of a halide in r²SCAN+rVV10 is typically 25 to 35% too narrow, by our tests."], "structure": {"cell": {"a": 12.7}, "sites": [["Na", "24d", 0, 0.25, 0.25], ["Ge", "4a", 0, 0, 0], ["I", "8c", 0.25, 0.25, 0.25], ["I", "24e", 0.2397, 0, 0]], "relaxed_in": "r²SCAN+rVV10", "before_relaxation": {"source": "a calculated one from the Alexandria database", "space_group": "Fm-3m", "cell": {"a": 12.981}, "sites": [["Na", "24d", 0, 0.25, 0.25], ["Ge", "4a", 0, 0, 0], ["I", "8c", 0.25, 0.25, 0.25], ["I", "24e", 0.236, 0, 0]]}}, "values": {"formation_energy_eV_per_atom": -1.232, "energy_above_hull_meV_per_atom": 7, "cohesive_energy_eV_per_atom": 2.73, "band_gap_eV": 3.11, "gap_is_direct": false, "least_direct_gap_eV": 3.29, "density_g_per_cm3": 3.98, "volume_Å3_per_atom": 34.14, "magnetic_order": "none", "formation_energy_with_spin_orbit_eV_per_atom": -1.217, "band_gap_with_spin_orbit_eV": 3.02, "least_direct_gap_with_spin_orbit_eV": 3.18, "dimensions_of_bonding": 3, "is_polar": false, "nearest_neighbours_Å": {"Ge–I": 3.04, "Na–I": 3.17}, "neighbours": {"Na": "6 I (2 at 3.17 and 4 at 3.18 Å) [NaI₆ octahedron, angles 85 to 95°]", "Ge": "6 I at 3.04 Å [GeI₆ octahedron]", "I1": "6 Na at 3.17 Å", "I2": "1 Ge at 3.04 Å and 4 Na at 3.18 Å"}, "lowest_mixture_of_other_formulas": [{"formula": "NaI", "space_group": "Fm-3m", "share_of_atoms": 0.8, "formation_energy_eV_per_atom": -1.472, "structure_is_from": "the Materials Project"}, {"formula": "GeI2", "space_group": "R-3m", "share_of_atoms": 0.2, "formation_energy_eV_per_atom": -0.307, "structure_is_from": "the Materials Project"}], "energy_above_that_mixture_meV_per_atom": 7}, "notes_on_the_results": {"notes": ["Through its 6 I, Na shares edges with 8 Na and 2 Ge, and corners with 6 Na (Na–I–Na 175 to 180°). Through its 6 I, Ge shares edges with 12 Na.", "The relaxed crystal is itself among the listed phases, one from Alexandria.", "No moments survive from a start with parallel spins.", "The band gap is indirect, from W to L. The least direct gap lies at L."], "on_the_method": {"known_error": "On compounds with a large volume per atom in our tests, it missed measured formation enthalpies by 0.06 eV per atom and volumes by 1.7% on average. Its competing phases and elements may have used any of our builds. Put on one zero, their energies agreed within 0.13 meV per atom in nine of ten, but about one magnetic run in fifty ended in another state."}}, "run_times": {"relaxation_and_ground_state": ["The learned potential PET-MAD, first guess at the structure, which DFT may not use (15 atoms): 14 s on 4 vCPUs (AMD EPYC).", "Our DFT code, r²SCAN+rVV10 single point, 2 runs (15 atoms, 16 k-points): 8 s and 13 s (spin-polarised) on 4 vCPUs (Intel Xeon).", "Our DFT code, r²SCAN+rVV10 relaxation (15 atoms, 16 k-points, 5 steps): 19 s on 4 vCPUs (Intel Xeon).", "Our DFT code, r²SCAN+rVV10 relaxation (15 atoms, 5×5×5 k-mesh, 2 steps): 17 s on 16 vCPUs (Intel Xeon).", "Our DFT code, r²SCAN+rVV10 single point with band energies, 2 runs (15 atoms, 3×3×3 k-mesh): 6 s (bands at 21 k-points) and 9 s (bands at 22 k-points) on 16 vCPUs.", "Our DFT code, r²SCAN+rVV10+SOC single point with band energies (15 atoms, 16 k-points, bands at 9 k-points): 17 s on 16 vCPUs (Intel Xeon).", "Together these used 17 vCPU-minutes."]}}